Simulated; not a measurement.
{"formula": "Sm2Mn3Sb4S12", "space_group": "P-1", "property": "Mössbauer parameters", "of": {"nucleus": "121Sb"}, "method": {"name": "r²SCAN", "program": "our DFT code", "known_error": "In our tests its isomer shifts missed 16 measured ones by 0.5 mm/s on average, and its quadrupole couplings missed 83 measured ones of various elements, three of them Sb's, by 10% in the median."}, "notes": ["The parameters are for atoms at rest. Velocities are for the γ ray of 37.13 keV. The coupling is eQVzz, for the ground level's tabulated quadrupole moment Q of −543 mb (Stone, IAEA, INDC(NDS)-0833, 2021). A site's number counts its element's sites in the structure's order.", "The hyperfine field rests on the calculated magnetic order, leaves out its orbital and dipolar parts, and isn't given as a value. At Sb in Pd₂MnSb it was 15% too large (Phys. Rev. C 13, OSTI 7362589).", "The isomer shift is against InSb, from the density at the nucleus by a straight line that is fitted to the measured shifts of 16 sites. In our tests that line put InSb itself at +0.47 mm/s, and not at zero. How well it ranks similar crystals hasn't been tested. Any hyperfine field from the 4f moments of Sm is left out.", "Spin–orbit coupling is left out, which can move the gradients at and beside Sb. In our tests it moved some heavy elements' by next to nothing, and Bi's in Bi₂Se₃ by over half.", "The gradients are those of the magnetic state, whose order, uneven filling of the orbitals or slight distortion can give a site a gradient or an asymmetry that the structure's symmetry forbids.", "The remaining notes are on the crystal's structure and ground state.", "Sm is calculated as trivalent, with its 4f electrons held in the core, so their moment and levels are left out. Its PAW file is pslibrary's, regenerated with an added f projector that was set by agreement with VASP.", "Sm's empty 4f level may really lie below the conduction band, and narrow the gap.", "The ground state's values with spin–orbit coupling are our DFT code's without it, plus the changes that VASP finds in r²SCAN, since our DFT code can't add it with our PAW files that hold 4f electrons in the core.", "r²SCAN can choose the wrong magnetic order, or give one to a crystal that really has none."], "caution": "The crystal's structure or ground state is in some doubt; see the notes after the results.", "values": {"sites": {"Sb1": {"isomer_shift_mm_per_s": -7.12, "quadrupole_coupling_mm_per_s": 6.65, "Vzz_1e21_V_per_m2": -15.2, "asymmetry": 0.22, "Vzz_axis": "towards a neighbouring S", "contact_hyperfine_field_T": null}, "Sb2": {"isomer_shift_mm_per_s": -5.81, "quadrupole_coupling_mm_per_s": 8.53, "Vzz_1e21_V_per_m2": -19.5, "asymmetry": 0.22, "Vzz_axis": "at 27° to its shortest bond (to S)", "contact_hyperfine_field_T": null}}, "mean_isomer_shift_mm_per_s": -6.47}, "structure": {"cell": {"a": 3.877, "b": 10.202, "c": 12.133, "alpha": 93.6, "beta": 98.51, "gamma": 100.7}, "sites": [["Sm", "2i", 0.1135, 0.3455, 0.8622], ["Mn", "1a", 0, 0, 0], ["Mn", "2i", 0.2229, 0.9937, 0.3822], ["Sb", "2i", 0.2829, 0.7349, 0.8201], ["Sb", "2i", 0.493, 0.3351, 0.5523], ["S", "2i", 0.0832, 0.4712, 0.6526], ["S", "2i", 0.1373, 0.0857, 0.1964], ["S", "2i", 0.187, 0.862, 0.544], ["S", "2i", 0.2677, 0.443, 0.1018], ["S", "2i", 0.4174, 0.8187, 0.024], ["S", "2i", 0.478, 0.1967, 0.7123]], "relaxed_in": "r²SCAN", "starting_structure": "a measured one from the Crystallography Open Database"}, "ground_state": {"method": "r²SCAN", "program": "our DFT code", "energy_above_hull_meV_per_atom": 13, "magnetic_order_without_4f_moments": "antiferromagnetic"}, "notes_on_the_results": {"notes": ["At Sb1 the calculation gives a contact hyperfine field of size 1.5 T.", "At Sb2 the calculation gives a contact hyperfine field of size 0.4 T.", "By Löwdin's projections, Sb1's valence shell holds 1.89 s and 2.29 p electrons, of which the p orbital along the axis of Vzz holds 0.83 electrons, and the two across it 0.73 each on average; Sb2's valence shell holds 1.85 s and 2.38 p electrons, of which the p orbital along the axis of Vzz holds 0.89 electrons, and the two across it 0.75 each on average. These counts move charge from anions to cations, so they compare only between sites with like neighbours, and to about 0.03 electron. In our tests an imbalance of under 0.2 electron followed the gradient poorly. In a few test crystals an s electron was worth about −19 mm/s of shift, and a p electron +1.", "The remaining notes are on the crystal's structure and ground state.", "The crystal's relaxation began in space group C2/m with 21 atoms in the primitive cell, and didn't keep that symmetry.", "Without a U, the gap in r²SCAN of a compound with moments on an open d shell can be several times too narrow."]}, "run_times": {"this_property": ["Our DFT code, r²SCAN single point with electric field gradients (42 atoms, 48 k-points, spin-polarised): 82 s on 16 vCPUs (AMD EPYC).", "Our DFT code, r²SCAN single point (42 atoms, 48 k-points, spin-polarised): 1.7 min on 16 vCPUs (AMD EPYC).", "Together these used 50 vCPU-minutes."]}}